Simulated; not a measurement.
{"step": "MoO(NH)Cl* → MoONCl* + H*", "face": "β-Mo₂N(001)", "about": "Part of a network of reactions for the thermal atomic layer deposition of Mo2N on itself. The slab was cut from the crystal at rev-vdW-DF2's lattice (a = 4.244, c = 7.987 Å), and is 10.3 Å thick, with its lowest 67% of atoms held and Mo and N outermost. In rev-vdW-DF2 it had the lowest surface energy of 12 endings with the film's own formula, of 8 low-index faces that aren't polar, each in its smallest cell. In rev-vdW-DF2's tests of this slab with Cl, CO and an adatom, a finer k-mesh than the energies' moved an energy of adsorption by up to 0.03 eV (1.3%), a wider cell (where the site was the same) by 0.01 eV (0.4%), and more held layers by 0.01 eV (0.6%), where the percentages are of those energies' mean size. In rev-vdW-DF2 3.5% of the bulk crystal's phonon modes are imaginary, down to 125i cm⁻¹, so it may distort, though this slab didn't. By that functional's static energies this ending would take up more N wherever the film is stable, so a lone fragment here binds to a face that would probably be partly covered. Vibrations are taken on a rigid slab, so by the reduced mass the stretch of a bond to one of its N, other than H's, can be a quarter or more too low. The film is taken to be this form of the crystal, though it may grow in another, or be amorphous.", "method": "Plane-wave PAW DFT in our DFT code. rev-vdW-DF2 made the structures and vibrations, from starts that learned potentials proposed, and r²SCAN+rVV10, optB88-vdW and RPBE are single points on those structures. optB88-vdW is close kin to rev-vdW-DF2, so their agreement shows little, and RPBE has no dispersion, so it binds large fragments too weakly. A star marks what is adsorbed. Each fragment is alone in its cell on a clean face, where a film that grows is crowded and rough. Energies are electronic, with no zero-point energy unless they say so. The slab is Mo72N36, with its lowest 72 atoms held, in a cell of 1.08 nm² by 27.5 Å, with a dipole correction. Its k-mesh is 2×2 shifted for structures and 3×3 shifted for energies, which are extrapolated from a Gaussian smearing of 0.2 eV. Each energy had a search for lower electronic states. rev-vdW-DF2's also tested for a magnet, and the other methods have spin only where it found one. Wavenumbers are with the slab held still, so by the reduced mass the stretch of a bond to one of its atoms is too low, by up to about half where that atom is much the lighter. Reactants and products are each at their lowest found, and apart, from runs that aren't among those timed here. Atoms count as bonded within 1.22 times the sum of their covalent radii plus 0.1 Å, and hollows of different stacking aren't told apart.", "search": "The learned potential PET-MAD began 18 scans and 40 guesses with the bonds half made, and refined the lowest, which it also tried at 24 other places. Another learned potential climbed from 32 copies of the lowest tops. DFT tried 3 of the lowest paths, and a lower one may exist. Moves between sites and conformers are taken to be faster than the step. One calculator jumped between all these structures, which is the likely cause of any warning on its trajectory's energy.", "known_errors": ["Against 15 barriers of small molecules on Ru, Rh, Ir and NiAl, derived from measurements (three are those of functionals that match molecular beams, one of them RPBE), the mean absolute error was 0.41 eV (46% of the mean size) in rev-vdW-DF2, 0.50 (55%) in r²SCAN+rVV10, 0.35 (39%) in optB88-vdW and 0.16 (18%) in RPBE. On average rev-vdW-DF2 put the 7 from the gas 0.56 eV (77%) too low, the 5 splittings on the surface 0.29 eV (31%) too low and the 3 recombinations 0.28 eV (22%) too high. In rev-vdW-DF2, 29 differences between them of over 0.2 eV (0.87 on average) were 58% off, and 86% had the right sign. So rev-vdW-DF2 missed our pass mark (0.2 eV and 25%, with differences under 50% off and 85% right in sign). RPBE met it. Trends between faces are barely tested. No measured case had a halogen, a precursor or a large ligand, or was on Mo or a silicide.", "In all 26 whole reactions that were checked against tabulated enthalpies (of metal halides, carbonyls and RuO₄), all four methods put the way from the gaseous precursor to the film too far uphill, by a mean 1.6 to 1.9 eV a molecule (47% to 57% of the mean size). Their spread doesn't show this error, and how it's shared among the steps is unknown.", "A random 162 steps were searched again on PET-MAD alone, about three times as hard and from another seed. In rev-vdW-DF2 its top was over 0.1 eV lower (about 14% of a typical barrier) in 24, and that much higher in 11. Only 10 of the lower ones were converged saddles that lead to the products, and those were at most 0.5 eV lower.", "As a test of the program alone, VASP made r²SCAN+rVV10 single points on the same structures for 1099 steps of smaller fragments without spin. Its barriers differed from our DFT code's by a mean 0.004 eV (0.6% of their mean size), and by at most 0.03."], "outcome": "The top is a saddle that was converged on DFT's forces, with a negative curvature along its mode. DFT relaxations from its two sides gave the structures before and after it. Those could stop at 0.05 eV/Å, so either may be a shelf and no true minimum.", "top_above_the_reactants_eV": {"rev-vdW-DF2": 0.97, "r²SCAN+rVV10": 0.99, "optB88-vdW": 1.01, "RPBE": 0.97, "range": "0.04 eV, 4% of their mean size (0.04 eV without RPBE)"}, "reaction_energy_eV": {"rev-vdW-DF2": -0.22, "r²SCAN+rVV10": -0.22, "optB88-vdW": -0.19, "RPBE": -0.25, "range": "0.06 eV, 27% of their mean size (0.03 eV without RPBE)", "signs": "agree"}, "rates": {"about": "By transition-state theory, at kT/h over the highest in free energy of the top and the two sides, with no tunnelling, diffusion or count of equivalent paths. Where two fragments meet, a constant is per site, and is to be multiplied by both coverages. The adsorbate's atoms vibrate harmonically on a rigid slab, with imaginary modes and those under 50 cm⁻¹ raised to that, which understates the entropy of what is loosely bound.", "°C": [200, 300, 400], "forward": {"rev-vdW-DF2_zero_point_change_to_the_top_eV": -0.17, "rev-vdW-DF2_prefactor_over_the_top_at_300_°C_per_s": "8.9e+12", "log10_rate_constant_per_s": {"rev-vdW-DF2": [4.3, 5.9, 7.0], "r²SCAN+rVV10": [4.1, 5.7, 6.8], "optB88-vdW": [3.9, 5.5, 6.7], "RPBE": [4.3, 5.9, 7.0], "range": [0.4, 0.4, 0.3], "range_without_RPBE": [0.4, 0.4, 0.3]}}, "backward": {"rev-vdW-DF2_zero_point_change_to_the_top_eV": -0.01, "rev-vdW-DF2_prefactor_over_the_top_at_300_°C_per_s": "4.1e+12", "log10_rate_constant_per_s": {"rev-vdW-DF2": [0.0, 2.3, 3.8], "r²SCAN+rVV10": [-0.2, 2.1, 3.7], "optB88-vdW": [-0.1, 2.1, 3.7], "RPBE": [-0.3, 2.0, 3.6], "range": [0.3, 0.3, 0.2], "range_without_RPBE": [0.2, 0.2, 0.1]}}}, "in_rev-vdW-DF2": {"apart": {"MoO(NH)Cl*": "Mo to 4 Mo; Cl to 1 Mo; N to 1 Mo; O to 1 Mo", "MoONCl*": "Mo to 4 Mo; N to 2 Mo; O to 1 Mo", "H*": "H to 4 Mo"}, "along_the_path": {"before": {"eV_against_the_top_on_the_structures_mesh": -0.97, "parting_N3–H4_Å": 1.03, "bonded": "Mo to 4 Mo; Cl to 1 Mo; N to 1 Mo; O to 1 Mo"}, "top": {"eV_against_the_top_on_the_structures_mesh": 0.0, "parting_N3–H4_Å": 1.42, "bonded": "Mo to 4 Mo; Cl to 1 Mo; N to 1 Mo; H to 1 Mo; O to 1 Mo"}, "after": {"eV_against_the_top_on_the_structures_mesh": -1.03, "parting_N3–H4_Å": 2.83, "bonded": "Mo to 4 Mo; Cl to 1 Mo; N to 1 Mo; H to 4 Mo; O to 1 Mo"}}, "at_the_top": {"bonds_to_the_slab_Å": {"Mo1–Mo(s)": [2.69, 2.76, 2.91, 3.19], "Cl2–Mo(s)": [2.53], "N3–Mo(s)": [2.09], "H4–Mo(s)": [1.86], "O5–Mo(s)": [1.97]}, "own_bonds_Å": {"Mo1–Cl2": 2.43, "Mo1–N3": 1.78, "Mo1–O5": 1.88}, "bader_charge_e": -1.22, "bader_charges_e": {"Mo1": 1.32, "Cl2": -0.6, "N3": -0.95, "H4": 0.0, "O5": -0.99}, "work_function_eV": {"clean": 4.15, "with_it": 4.51}, "d_band_centre_of_the_bonded_atoms_when_clean_eV": -0.3, "largest_move_of_a_slab_atom_Å": 0.21, "wavenumbers_cm-1": "1279i 91 96 119 188 197 215 292 335 380 438 450 654 782 1354", "structure_Å": "Mo1 0.00 0.00 1.77; Cl2 1.25 -2.01 2.33; N3 1.26 1.25 1.83; H4 1.89 2.30 1.12; O5 -1.59 1.00 1.84; Mo(s) 1.30 1.19 -0.26; Mo(s) -1.66 -1.76 -0.30; Mo(s) 1.22 -1.77 -0.19; Mo(s) -1.71 1.06 -0.12"}}, "run_times": ["a search for a fragment's poses with the learned potential PET-MAD (113 atoms): 1,076 s on 16 vCPUs (Intel Xeon).", "a search for a step's saddles with the learned potential PET-MAD (113 atoms): 1,385 s on 16 vCPUs (AMD EPYC).", "rev-vdW-DF2 search for a saddle and its ends in our DFT code, with the learned potential PET-MAD choosing the steps (113 atoms): 1,211 s on 16 vCPUs (AMD EPYC).", "rev-vdW-DF2 relaxation of a slab in our DFT code (108 atoms): 56 s on 16 vCPUs (AMD EPYC).", "rev-vdW-DF2 single point on a slab in our DFT code, with a search for lower electronic states, 3 runs (108 to 113 atoms): 31 to 1,487 s each on 16 vCPUs (AMD EPYC, Intel Xeon).", "r²SCAN+rVV10 single point on a slab in our DFT code, with a search for lower electronic states, 2 runs (108 to 113 atoms): 227 to 296 s each on 16 vCPUs (AMD EPYC).", "optB88-vdW single point on a slab in our DFT code, with a search for lower electronic states, 2 runs (108 to 113 atoms): 66 to 95 s each on 16 vCPUs (AMD EPYC, Intel Xeon).", "RPBE single point on a slab in our DFT code, with a search for lower electronic states, 2 runs (108 to 113 atoms): 56 to 122 s each on 16 vCPUs (AMD EPYC, Intel Xeon).", "searches for saddles and their ends with a learned potential, and not DFT (113 atoms): 20 s on one shared H100.", "rev-vdW-DF2 force constants of an adsorbate by finite differences in our DFT code (113 atoms): 1,041 s on 16 vCPUs (Intel Xeon)."]}